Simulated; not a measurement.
{"formula": "CsLiPuBr5", "space_group": "C2/c", "property": "effective masses", "method": {"name": "r²SCAN+rVV10 without spin–orbit coupling or phonons, as the bare bands' conductivity masses, averaged over each edge's carriers at 300 K", "program": "The DFT code and BoltzTraP2 26.3.1"}, "notes": ["A carrier's mass is the harmonic mean over directions.", "The distance to the next band is the least at one k-point, among the states within 0.1 eV of the edge.", "A density-of-states mass is that of one band with both spins which would hold as many carriers.", "The moments are held in their order, which a real crystal may have lost at 300 K. Another order, even of nearly the same energy, can halve or double a heavy mass.", "Values are capped at 50 mₑ. A heavier mass is only rough, and the interpolation's noise can make it far too light.", "In reality an actinide's 5f bands are much changed by spin–orbit coupling and by correlation, which are left out, so the figures for any edge that is made of them are only a rough guide.", "Coordinates of k are in the reciprocal axes of the conventional cell.", "The remaining notes are on the crystal's structure and ground state.", "A partly filled 5f shell has several states in r²SCAN, and a calculation can end in one that is up to 0.1 eV per atom above the lowest, with another gap and another ranking of the magnetic orders.", "r²SCAN puts the filled 5f levels of plutonium too high and the empty ones too low, so the real gap may be much wider than r²SCAN's, as it was by 1.5 to 2 eV in our tests of three dioxides.", "With spin–orbit coupling a gap in r²SCAN+rVV10 is usually too narrow, so it needn't be nearer the real one than the gap without.", "r²SCAN+rVV10 can choose the wrong magnetic order, or give one to a crystal that really has none."], "caution": "Some of these results are doubtful; see the notes after them.", "structure": {"cell": {"a": 9.26, "b": 12.861, "c": 10.528, "beta": 109.89}, "sites": [["Cs", "4e", 0, 0.3581, 0.25], ["Li", "4e", 0, 0.6904, 0.25], ["Pu", "4a", 0, 0, 0], ["Br", "4e", 0, 0.0867, 0.25], ["Br", "8f", 0.1075, 0.2024, 0.6035], ["Br", "8f", 0.193, 0.4218, 0.9396]], "relaxed_in": "r²SCAN+rVV10", "starting_structure": "a calculated one from the Alexandria database"}, "values": {"electron_mass_mₑ": 21, "electron_masses_by_direction_mₑ": {"at 3° from c": 9.7, "along b": 39, "at 3° from the normal to the bc plane": "over 50"}, "electron_density_of_states_mass_mₑ": 9.0, "effective_density_of_conduction_states_at_300_K_per_cm3": 6.8e+20, "conduction_bottom_at": "zone-boundary point k = (0, 1, 0)", "distance_to_the_next_conduction_band_of_its_spin_eV": 0.0, "distance_to_the_conduction_bottom_of_the_other_spin_eV": 1.66, "hole_mass_mₑ": 46, "hole_masses_by_direction_mₑ": {"along c": 15, "along b": "over 50", "normal to the bc plane": "over 50"}, "hole_density_of_states_mass_mₑ": 13, "effective_density_of_valence_states_at_300_K_per_cm3": 1.2e+21, "valence_top_at": "Γ", "distance_to_the_next_valence_band_of_its_spin_eV": 0.0, "distance_to_the_valence_top_of_the_other_spin_eV": 1.78}, "ground_state": {"method": "r²SCAN+rVV10", "program": "dft", "energy_above_hull_meV_per_atom": 61, "magnetic_order": "ferromagnetic", "kind_of_order_is_decided_in_this_method": false}, "notes_on_the_results": {"notes": ["Electrons, whose edge lies at the zone-boundary point k = (0, 1, 0): 9.66 mₑ at 3° from c, 39.1 along b and 81 at 3° from the normal to the bc plane, with a harmonic mean of 21.2. Their density-of-states mass, that of one band with both spins which would hold as many carriers as all their valleys do, is 9.03 mₑ. At the edge's own wavevector, the next band of its spin lies 0.09 eV higher. Among the states within 0.1 eV of the edge, that vertical distance falls to zero. The other spin's edge lies about 1.66 eV higher.", "The valence band comes within 0.02 eV of its top at the zone-boundary point k = (0, 1, 0) too.", "Holes, whose edge lies at Γ: 15.4 mₑ along c, 5600 along b and 7200 normal to the bc plane, with a harmonic mean of 46.1. Their band comes within 0.02 eV of that edge at the zone-boundary point k = (0, 1, 0), where the gap counts as direct. Their density-of-states mass, that of one band with both spins which would hold as many carriers as all their valleys do, is 13.0 mₑ. At the edge's own wavevector, the next band of its spin lies 0.06 eV lower. Among the states within 0.1 eV of the edge, that vertical distance falls to zero. The other spin's edge lies about 1.78 eV lower.", "HSE06 puts a band edge in another valley, so the masses may differ from these.", "The gap of these bands, 0.94 eV, is well under HSE06's, 3.30, so their edges may be other states than the real ones, or have other shapes.", "The remaining notes are on the crystal's structure and ground state.", "The ground state's moments on plutonium are the spins alone, without the orbital moments that spin–orbit coupling brings. The real moments on plutonium, and their order, may be quite different, or they may vanish.", "The magnetic order is undecided, since the lowest states are too close to rank with confidence."], "on_the_method": {"known_error": "We have no test on magnets or on bands as narrow as its electrons' and holes', whose masses depend strongly on the functional, and whose real carriers often hop as small polarons."}}, "run_times": {"this_property": ["r²SCAN+rVV10 single point with band energies, 5 runs (16 atoms, 96 k-points, spin-polarised): from 2.1 min (bands at 204 k-points) to 4.9 min (bands at 320 k-points) on 16 vCPUs, summing to 16 min.", "BoltzTraP2, band interpolation and Boltzmann transport (16 atoms, 10 bands, 386 irreducible k-points): 4 s on 4 vCPUs (AMD EPYC).", "Together these used 4.2 vCPU-hours."]}}